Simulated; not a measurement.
{"formula": "GeAs2Te4", "space_group": "R-3m", "property": "Seebeck coefficient against doping and temperature", "of": {"carriers": "electrons"}, "method": {"name": "Boltzmann equation at a constant relaxation time, on HSE06's bands with spin–orbit coupling, as our own script fitted them to its levels and r²SCAN's", "program": "The DFT code and BoltzTraP2 26.3.1", "known_error": "In our tests on five undoped semimetals at 300 K, it had the wrong sign in two, and missed the measured coefficients by 8 to 79 μV/K, while it gave another, Fe₂VAl, a false gap of about 1 eV. In later tests with the DFT code on ScAs and WSi₂, whose bands overlap by over 1 eV, it had the right signs, and missed their small coefficients by up to 7 μV/K. In our tests on 16 doped crystals with gaps under 1 eV in r²SCAN, it missed 66 measured coefficients by 20 μV/K in the median, and nine in ten by under 70."}, "notes": ["BoltzTraP2 interpolated the bands from 723 k-points that symmetry leaves distinct, and misses further points near the edges by about 2 meV.", "The undoped values hang on the gap, and the coefficient above all on the assumption that electrons and holes have the same relaxation time. At 300 K they hold only for a perfect crystal, since a real one's defects can outnumber so few carriers.", "Each mass is that of one parabolic band with as many electrons and the same conductivity or Seebeck coefficient. Those are of the electrons alone, and count the undoped crystal's own among them.", "The values without an axis are for grains of all orientations side by side.", "While one sign of carrier conducts, the coefficient depends on how the relaxation time changes with energy, and not on its length. The second set of values has scattering in proportion to the density of states, which in doped crystals missed measurements by more, nearly always falling short, and sometimes had the wrong sign.", "Doping only moves the Fermi level in the static crystal's bands, which is crude at 10²¹ per cm³. Phonon drag and polarons are left out, and whether the crystal can be so doped or so heated isn't calculated.", "The remaining notes are on the crystal's structure and ground state.", "The ground state's two gaps alone don't show whether spin–orbit coupling has inverted the bands.", "With spin–orbit coupling a gap in r²SCAN+rVV10 is usually too narrow, unless the bands are inverted, so it needn't be nearer the real one than the gap without."], "caution": "Some of these results are doubtful; see the notes after them.", "values": {"net_doping_per_cm3": [1e+18, 1e+19, 1e+20, 1e+21], "seebeck_coefficient_microvolt_per_K": {"300 K": [-445, -257, -101, -62], "600 K": [-153, -334, -186, -104], "900 K": [-68, -164, -252, -136]}, "seebeck_coefficient_with_scattering_by_density_of_states_microvolt_per_K": {"300 K": [-309, -147, -59, 2], "600 K": [-87, -237, -109, -3], "900 K": [-38, -100, -146, -27]}, "seebeck_coefficient_by_axis_microvolt_per_K": {"a": {"300 K": [-444, -256, -100, -57], "600 K": [-212, -337, -180, -95], "900 K": [-107, -192, -244, -125]}, "c": {"300 K": [-454, -265, -109, -84], "600 K": [106, -314, -225, -141], "900 K": [76, -40, -299, -179]}}, "conductivity_over_relaxation_time_1e18_per_ohm_m_s": {"300 K": [0.23, 2.2, 17, 120], "600 K": [0.62, 1.8, 15, 110], "900 K": [3.3, 3.7, 14, 110]}, "conductivity_over_relaxation_time_by_axis_1e18_per_ohm_m_s": {"a": {"300 K": [0.31, 3.0, 24, 150], "600 K": [0.76, 2.4, 20, 140], "900 K": [3.9, 4.5, 17, 120]}, "c": {"300 K": [0.066, 0.65, 5.4, 68], "600 K": [0.35, 0.63, 5.4, 67], "900 K": [2.1, 2.1, 6.1, 66]}}, "undoped_seebeck_coefficient_microvolt_per_K": {"300 K": -85, "600 K": -49, "900 K": -55}, "undoped_seebeck_coefficient_with_scattering_by_density_of_states_microvolt_per_K": {"300 K": -30, "600 K": -9, "900 K": -31}, "undoped_seebeck_coefficient_by_axis_microvolt_per_K": {"a": {"300 K": -218, "600 K": -119, "900 K": -95}, "c": {"300 K": 381, "600 K": 203, "900 K": 88}}, "undoped_conductivity_over_relaxation_time_1e18_per_ohm_m_s": {"300 K": 0.0083, "600 K": 0.59, "900 K": 3.3}, "undoped_conductivity_over_relaxation_time_by_axis_1e18_per_ohm_m_s": {"a": {"300 K": 0.0097, "600 K": 0.69, "900 K": 3.9}, "c": {"300 K": 0.0055, "600 K": 0.38, "900 K": 2.2}}, "undoped_carriers_of_each_sign_per_cm3": {"300 K": 1.9e+16, "600 K": 1.9e+18, "900 K": 1.3e+19}, "fermi_level_above_the_conduction_band_bottom_eV": {"300 K": [-0.05, 0.02, 0.11, 0.33], "600 K": [-0.14, -0.06, 0.08, 0.31], "900 K": [-0.15, -0.12, 0.02, 0.28]}, "conductivity_mass_in_electron_masses": {"300 K": [0.12, 0.13, 0.16, 0.23], "600 K": [0.16, 0.17, 0.19, 0.25], "900 K": [0.2, 0.2, 0.21, 0.27]}, "seebeck_mass_in_electron_masses": {"300 K": [0.69, 0.72, 0.78, 2.1], "600 K": [0.83, 0.84, 0.91, 1.9], "900 K": [1.1, 1.1, 1.2, 1.8]}, "highest_power_factor_over_relaxation_time_1e10_W_per_m_K2_s": {"300 K": 46, "600 K": 120, "900 K": 200}, "doping_at_that_power_factor_per_cm3": {"300 K": 1e+21, "600 K": 1e+21, "900 K": 1e+21}, "seebeck_coefficient_at_that_power_factor_microvolt_per_K": {"300 K": -62, "600 K": -104, "900 K": -136}, "with_a_coefficient_of_at_least_100_microvolt_per_K": {"highest_power_factor_over_relaxation_time_1e10_W_per_m_K2_s": {"300 K": 20}, "doping_at_that_power_factor_per_cm3": {"300 K": 5e+19}, "seebeck_coefficient_at_that_power_factor_microvolt_per_K": {"300 K": -147}}, "gap_of_these_bands_eV": 0.31}, "structure": {"cell": {"a": 4.094, "c": 39.769}, "sites": [["Ge", "3a", 0, 0, 0], ["As", "6c", 0, 0, 0.4237], ["Te", "6c", 0, 0, 0.1295], ["Te", "6c", 0, 0, 0.2896]], "relaxed_in": "r²SCAN+rVV10", "starting_structure": "a calculated one from the Materials Project"}, "ground_state": {"method": "r²SCAN+rVV10", "program": "dft", "energy_above_hull_meV_per_atom": 22, "magnetic_order": "none"}, "notes_on_the_results": {"notes": ["The bands are r²SCAN's, corrected by a fit to HSE06's own levels at 63 k-points. Near the edges the fit misses a point that is left out of it by about 8 meV, on average.", "The bands have a gap of 0.31 eV, against a gap of 0.10 eV in r²SCAN with spin–orbit coupling. HSE06 was made self-consistent on a thin k-mesh, which can widen a narrow gap by about 0.05 eV.", "Within 0.3 eV of their bottom, the conduction bands have minima at the zone-boundary point k = (0, 0, 1.5) (one valley), at a point near k = (0.07, 0.07, 1.5) (6 valleys, 0.03 eV higher), at a point near k = (0, 0.06, 0.35) (6 valleys, 0.04 eV higher), at a point near k = (0.42, 0.12, 0.49) (6 valleys, 0.26 eV higher) and further off at other points. Here k is in the reciprocal axes of the conventional cell. Valleys with a barrier of under 15 meV between them count as one.", "The undoped crystal's own electrons and holes change the coefficient by 10 μV/K or more up to 10¹⁹ per cm³ at 600 K and up to 10²⁰ at 900 K, and the second set's often at heavier doping and lower temperature too. Those values hang on the gap, and on giving electrons and holes the same relaxation time.", "The highest power factor is sought among the dopings of 10¹⁷ to 10²¹ per cm³ that give the coefficient the carriers' own sign, and leave the Fermi level within 0.5 eV of the gap. At 300, 600 and 900 K it is still rising at one of those limits. At 300 K its coefficient is under 100 μV/K in size, so the carriers' own conduction of heat would leave a poor thermoelectric.", "The remaining notes are on the crystal's structure and ground state.", "In r²SCAN+rVV10, a gap as narrow as this crystal's is often half the real one, or less."]}, "run_times": {"this_property": ["r²SCAN single point, 2 runs (7 atoms): 7 s (64 k-points) and 8 s (256 k-points) on 4 vCPUs (AMD EPYC).", "r²SCAN single point with band energies, 5 runs (7 atoms, 128 k-points): from 8 s (bands at 11 k-points) to 15 s (bands at 90 k-points) on 4 vCPUs (AMD EPYC), summing to 53 s.", "r²SCAN+SOC single point with band energies, 10 runs (7 atoms, 98 k-points): from 8 s (bands at 11 k-points) to 28 s (bands at 132 k-points) on 16 vCPUs (AMD EPYC), summing to 2.8 min.", "r²SCAN+SOC single point with band energies (7 atoms, 98 k-points, bands at 4 k-points): 15 s on 4 vCPUs (AMD EPYC).", "Gaussian-process model of a hybrid's correction to the bands, 4 runs: 3 to 4 s each on 4 vCPUs (AMD EPYC), summing to 13 s.", "HSE06+SOC single point with band energies, 3 runs (7 atoms, 16 k-points, light settings): from 86 s (bands at 18 k-points) to 1.8 min (bands at 23 k-points) on 16 vCPUs (AMD EPYC), summing to 4.8 min.", "BoltzTraP2, band interpolation and Boltzmann transport (7 atoms, 8 bands, 723 irreducible k-points): 26 s on 4 vCPUs (AMD EPYC).", "BoltzTraP2, band interpolation and search for valleys (7 atoms, 8 bands, 723 irreducible k-points): 22 s on 4 vCPUs (AMD EPYC).", "Together these used 2.2 vCPU-hours."]}}